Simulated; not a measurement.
{"formula": "Co5RhGa6", "space_group": "Cmmm", "property": "relaxed structure and formation energy", "method": {"name": "r²SCAN", "program": "dft", "known_error": "On magnetic metals in our tests, it missed measured formation enthalpies by 0.08 eV per atom and volumes by 2% on average. Its competing phases and elements may have used any of our builds. Put on one zero, their energies agreed within 0.13 meV per atom in nine of ten, but about one magnetic run in fifty ended in another state."}, "notes": ["A learned potential took the relaxation's first steps, and DFT finished it. No distortion of lower symmetry was looked for, except any that an order of spins or orbitals brings, so the crystal may be unstable against one.", "The hull is built from a list of measured and predicted phases of these elements, in the same method. Most of those were relaxed by a learned potential and then loosely by DFT, which in a few left the potential's cell as it was.", "In our tests the cohesive energies of 22 transition metals missed by 0.4 eV per atom on average, and a compound carries its elements' errors in proportion.", "The states at the Fermi level are averaged over about 0.1 eV.", "A label such as Co1 counts that element's sites, in the structure's order.", "The formation energy is relative to ferromagnetic fcc Co (lower in r²SCAN than its usual form), fcc Rh and α-Ga.", "Our list of phases has no other structure of this formula, so none was compared.", "r²SCAN puts the magnetic metals Cr, Fe and Co too low in energy beside many of their compounds, so one that has been made can seem unstable, most of all where that element is among its competing phases. In our tests, the formation energies of CoSb, Co₂P, Zr₂Co, HfCo₂, FeGe, FeSi and Cr₃Si lay about 0.1 to 0.2 eV per atom above measured ones, but those of Pt's alloys with Cr or Fe (CrPt₃, FePt, FePt₃ and Fe₃Pt) lay about as far below.", "r²SCAN can give a metal moments that are too large, or that the real one lacks, and can choose the wrong order."], "structure": {"cell": {"a": 4.11, "b": 12.326, "c": 5.699}, "sites": [["Co", "2a", 0, 0, 0], ["Co", "4i", 0, 0.3332, 0], ["Co", "4j", 0, 0.3337, 0.5], ["Rh", "2d", 0, 0, 0.5], ["Ga", "4l", 0, 0.5, 0.2403], ["Ga", "8n", 0, 0.1698, 0.2458]], "relaxed_in": "r²SCAN", "before_relaxation": {"source": "a calculated one from the Alexandria database", "space_group": "Cmmm", "cell": {"a": 4.127, "b": 12.389, "c": 5.796}, "sites": [["Co", "2a", 0, 0, 0], ["Co", "4i", 0, 0.3339, 0], ["Co", "4j", 0, 0.333, 0.5], ["Rh", "2d", 0, 0, 0.5], ["Ga", "4l", 0, 0.5, 0.2401], ["Ga", "8n", 0, 0.1702, 0.2456]]}}, "values": {"formation_energy_eV_per_atom": -0.269, "energy_above_hull_meV_per_atom": 10, "cohesive_energy_eV_per_atom": 4.11, "band_gap_eV": 0.0, "states_at_fermi_level_per_eV_per_atom": 0.28, "unenhanced_sommerfeld_coefficient_mJ_per_K2_per_mol_of_atoms": 0.66, "density_g_per_cm3": 9.39, "volume_Å3_per_atom": 12.03, "magnetic_order": "ferrimagnetic", "kind_of_order_is_decided_in_this_method": true, "net_moment_μB_per_formula_unit": 0.24, "dimensions_of_bonding": 3, "is_polar": false, "nearest_neighbours_Å": {"Co–Ga": 2.45, "Rh–Ga": 2.53}, "neighbours": {"Co1": "8 Ga (4 at 2.47 and 4 at 2.52 Å), 2 Rh at 2.85 Å and 4 Co at 2.91 Å", "Co2": "8 Ga (2 at 2.45, 2 at 2.47 and 4 at 2.49 Å) and 6 Co (2 at 2.85, 2 at 2.90 and 2 at 2.91 Å)", "Co3": "8 Ga (2 at 2.49, 4 at 2.51 and 2 at 2.53 Å), 4 Co (2 at 2.85 and 2 at 2.91 Å) and 2 Rh at 2.90 Å", "Rh": "8 Ga (4 at 2.53 and 4 at 2.55 Å) and 6 Co (2 at 2.85 and 4 at 2.90 Å)", "Ga1": "6 Co (4 at 2.47 and 2 at 2.53 Å), 2 Rh at 2.53 Å and 6 Ga (1 at 2.74, 4 at 2.93 and 1 at 2.96 Å)", "Ga2": "7 Co at 2.45 to 2.52 Å, 1 Rh at 2.55 Å and 6 Ga at 2.80 to 2.93 Å"}, "lowest_mixture_of_other_formulas": [{"formula": "CoGa", "space_group": "Pm-3m", "share_of_atoms": 0.833, "formation_energy_eV_per_atom": -0.189, "structure_is_from": "the Materials Project"}, {"formula": "RhGa", "space_group": "Pm-3m", "share_of_atoms": 0.167, "formation_energy_eV_per_atom": -0.727, "structure_is_from": "the Materials Project"}], "energy_above_that_mixture_meV_per_atom": 10}, "notes_on_the_results": {"notes": ["The relaxed crystal is itself among the listed phases, one from Alexandria."]}, "run_times": {"relaxation_and_ground_state": ["The learned potential PET-OMat, first guess at the structure, which DFT may not use (12 atoms): 10 s on 4 vCPUs (AMD EPYC).", "r²SCAN single point, 14 runs (12 atoms): from 14 s (216 k-points, light settings) to 74 s (216 k-points, spin-polarised, light settings) on 4 vCPUs (AMD EPYC), summing to 8.8 min.", "r²SCAN single point, 21 runs (spin-polarised): from 9 s (12 atoms, 300 k-points, light settings) to 1.9 min (24 atoms, 150 k-points, light settings) on 16 vCPUs, summing to 15 min.", "r²SCAN relaxation, with its SCF unconverged (12 atoms, 270 k-points, spin-polarised): 2.0 min on 16 vCPUs (AMD EPYC).", "r²SCAN relaxation (12 atoms, 270 k-points, spin-polarised, 5 steps): 8.4 min on 16 vCPUs (AMD EPYC).", "r²SCAN single point, 2 runs (24 atoms, 135 k-points, spin-polarised, light settings): 2.5 to 4.3 min each on 16 vCPUs (AMD EPYC).", "r²SCAN relaxation (24 atoms, 150 k-points, spin-polarised, 6 steps): 45 s on 16 vCPUs (AMD EPYC).", "r²SCAN single point with band energies (12 atoms, 576 k-points, bands at 256 k-points, spin-polarised): 35 s on 16 vCPUs (AMD EPYC).", "Together these used 9.6 vCPU-hours."]}}